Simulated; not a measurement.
{"formula": "YAlO3", "space_group": "P6_3/mmc", "property": "relaxed structure and ground state", "method": {"name": "vdW-DF2", "program": "VASP 6.6.1", "in_general": "The crystal is relaxed with density functional theory in VASP, a plane-wave PAW code, using vdW-DF2, a nonlocal van der Waals functional, with spin. DFT starts from a learned potential's guess (PET-MAD or PET-OMat) where that lies near the starting structure, and from the starting structure too where the guess goes far. A few collinear magnetic orders are tried wherever a moment survives, and the relaxation keeps the starting symmetry unless such an order lowers it. All this is at 0 K, for perfectly ordered crystals, without zero-point energy, spin–orbit coupling or a Hubbard U. VASP gives the energies, forces and stresses, and our own optimiser moves the atoms and the cell, with the stress corrected for the finite cutoff.", "caveats": ["This hexagonal YAlO₃ follows an early report. A later study finds that compound to hold carbonate."]}, "values": {"volume_Å3_per_atom": 12.46, "density_g_per_cm3": 4.37, "formation_energy_eV_per_atom": -3.621, "band_gap_eV": 3.52, "least_direct_gap_eV": 3.84, "magnetic_order": "none"}, "structure": {"cell": {"a": 3.518, "c": 11.625}, "sites": [["Y", "2a", 0, 0, 0], ["Al", "2c", "1/3", "2/3", 0.25], ["O", "2b", 0, 0, 0.25], ["O", "4f", "1/3", "2/3", 0.0921]], "relaxed_in": "vdW-DF2", "starting_structure": "a calculated one from the Materials Project", "before_relaxation": {"space_group": "P6_3/mmc", "cell": {"a": 3.489, "c": 11.484}, "sites": [["Y", "2a", 0, 0, 0], ["Al", "2c", "1/3", "2/3", 0.25], ["O", "2b", 0, 0, 0.25], ["O", "4f", "1/3", "2/3", 0.0917]]}}, "notes_on_the_results": {"notes": ["Relaxed YAlO₃: space group P6_3/mmc, 10 atoms in the primitive cell, 12.46 Å³ per atom, 4.37 g/cm³", "Neighbours: Y has 8 O (6 at 2.30 and 2 at 2.91 Å). Al has 5 O (2 at 1.84 and 3 at 2.03 Å) [AlO₅ trigonal bipyramid]. O1 has 3 Al at 2.03 Å and 2 Y at 2.91 Å. O2 has 1 Al at 1.84 Å and 3 Y at 2.30 Å. The shortest Y–Y distance is 3.52 Å, Al–Al 3.52 Å and Y–Al 3.55 Å.", "Formation energy: −3.621 eV per atom, from hcp Y (space group P6_3/mmc), fcc Al (space group Fm-3m) and O₂ molecules.", "Magnetism: no moments survive from a start with parallel spins.", "Band gap (vdW-DF2): 3.52 eV, indirect, from K to Γ. The least direct gap is 3.84 eV, at Γ."]}, "run_times": {"this_calculation": ["The learned potential PET-MAD, first guess at the structure, which DFT may not use (10 atoms): 9 s on 4 vCPUs (Intel Xeon).", "VASP, vdW-DF2 single point, 2 runs (10 atoms): 44 s (243 k-points) and 56 s (50 k-points, spin-polarised, light settings) on 16 vCPUs.", "The learned potential PET-OMat, finite-difference Hessian to precondition DFT's relaxation (10 atoms): 8 s on 4 vCPUs (Intel Xeon).", "VASP, vdW-DF2 relaxation (10 atoms, 50 k-points, 4 steps): 1.8 min on 16 vCPUs (AMD EPYC).", "VASP, vdW-DF2 single point with band energies (10 atoms, 98 k-points, bands at 64 k-points): 56 s on 16 vCPUs (AMD EPYC).", "Together these used 72 vCPU-minutes."]}}